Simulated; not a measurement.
{"property": "how strain changes a hop's barrier", "host": "orthorhombic Si2N2O", "formula": "Si2N2O", "defect": "an interstitial Fe", "symbol": "Fe_i", "method": "Plane-wave PAW DFT, in a supercell of 160 sites with one k-point away from Γ, Gaussian smearing of 0.01 eV and no symmetry, at 0 K and without vibrations, dispersion or spin–orbit coupling. The starts are the lowest form and the highest saddle of the lowest path for long-range travel that a search with elastic bands had found in r²SCAN, without strain and with an older build. r²SCAN relaxed the atoms to 0.005 eV/Å without strain, and to 0.01 at each strain of the series. The saddle, to twice those forces, came from a minimum-mode search that tested its curvature and order once but not its ends, and was mostly followed by relaxations across that mode and our own Newton steps along it. HSE06 and PBEsol each moved the atoms again, without strain. Each method has its own lattice and elastic constants, and its cutoff's middle is 570 eV in r²SCAN, 510 eV in HSE06 and 510 eV in PBEsol. Each relaxed cell was searched for lower electronic states, with an open shell's net spin held. A strained one starts from the unstrained structure and magnetic order, so another form may come lower under strain. Dipoles come from the stress less the perfect supercell's, averaged over the defect's own symmetry.", "known_error": "This kind missed its check against measurements. The main methods missed five measured migration volumes, all small, by 93% of their mean size on average. Only one was in a host with a gap, germanium, where r²SCAN has the right sign but over twice the size. No saddle's anisotropy was checked. A migration volume can depend on the supercell's size, mostly in oxides and Ge. In r²SCAN a larger supercell changed 13 of 77 migration volumes by over 10% and 0.5 Å³, with a median of 19% among those. Ten of them were among the 32 in oxides, and two among the five in Ge.", "definitions": "Strain and stress are positive in tension. The conventional cell's a lies along x and its b in the plane of x and y, and tensors are listed as xx, yy, zz, yz, xz and xy. The elastic dipole is minus the formation energy's slope in the strain, with the atoms' chemical potentials fixed. The relaxation volume is that energy's slope in the pressure, where 1 Å³ is 6.24 meV/GPa. It's the crystal's change of volume at a fixed number of sites. An atom's listed neighbours are only its nearest, and may leave out bonds that are over about a tenth longer. The barrier is the saddle's energy over the lowest form's, which needn't lie beside it, and leaves out the defect's formation. The migration dipole is the saddle's less the mean over the lowest form's orientations, and a positive migration volume means that pressure raises the barrier. Under biaxial strain the crystal is a film on the named plane with a free face, and under uniaxial stress a bar along the named direction with free sides, both by linear elasticity.", "notes": ["Another saddle on the path lay within 0.15 eV of this one, and could become the highest under strain.", "Another form lay within 0.15 eV of the lowest, and could fall below it under strain.", "This charge needn't be the stable one at a given Fermi level.", "Without strain, one such path runs only along one line, or any equivalent one, and the search found none as low that spreads further.", "All the methods share a supercell and k-point that needn't have the host's symmetry. Where an unpaired electron has nearly equal orbitals to choose from, that can pick one or turn the dipole.", "The series has no value for the saddle at a biaxial strain of -2%, since the search left this saddle."], "host_crystal": {"space_group": "Cmc2_1", "a_b_c_Å": {"r²SCAN": [8.885, 5.501, 4.856], "HSE06": [8.887, 5.506, 4.857], "PBEsol": [8.92, 5.517, 4.864]}, "volume_per_atom_Å3": {"r²SCAN": 11.87, "HSE06": 11.88, "PBEsol": 11.97}, "bulk_modulus_GPa": {"r²SCAN": 134, "HSE06": 143, "PBEsol": 123}, "elastic_constants_in_r²SCAN_GPa": {"C11": 322, "C12": 78, "C13": 51, "C22": 245, "C23": 31, "C33": 338, "C44": 144, "C55": 64, "C66": 79}, "band_gap_eV": {"r²SCAN": 5.63, "HSE06": 6.59, "PBEsol": 4.95}, "gap_under_pressure_meV_per_GPa": {"r²SCAN": 66.4, "HSE06": 57.8, "PBEsol": 64.8}}, "lowest_form": {"charge": 0, "net_spin_μB": 2, "structure_in_r²SCAN": {"point_group_within_0.04_Å": "m", "in_words": "One Fe lies between the sites, with 2 N at 2.11 Å, 1 O at 2.13 Å and 2 Si at 2.50 to 2.51 Å. The host's other largest moves are O by 0.54 Å. The largest moments, in μB, are 2.28 on Fe.", "nearest_atoms_Å": ["Fe 0.00 0.00 0.00", "N 1.85 0.52 -0.87", "N -1.86 0.52 -0.86", "O 0.00 -0.01 2.13", "Si 1.39 2.08 -0.06", "Si -1.40 2.08 -0.06", "O 0.00 2.93 -0.37"]}, "Bader_charges_and_volumes_in_r²SCAN": "Fe +0.38 e and 14.3 Å³; the perfect host's N -2.41 e and 17.5 Å³; the perfect host's O -1.70 e and 17.9 Å³; the perfect host's Si +3.26 e and 3.0 Å³", "elastic_dipole_eV": {"r²SCAN": [-2.1, -5.0, 0.5, 3.4, 0.0, 0.0], "HSE06": [-2.2, -5.1, 0.1, 3.5, 0.0, 0.0], "PBEsol": [-3.5, -4.8, -0.9, 2.7, 0.0, 0.0]}, "relaxation_volume_Å3": {"r²SCAN": -3.0, "HSE06": -2.9, "PBEsol": -4.2}}, "saddle": {"charge": 0, "net_spin_μB": 2, "structure_in_r²SCAN": {"point_group_within_0.04_Å": "1", "in_words": "One Fe lies between the sites, with 1 N at 2.13 Å, 1 O at 2.17 Å, 1 N at 2.35 Å, 2 Si at 2.38 Å and 1 O at 2.45 Å. The largest moments, in μB, are 1.97 on Fe.", "nearest_atoms_Å": ["Fe 0.00 0.00 0.00", "N 1.37 -1.63 -0.06", "O -0.59 2.05 0.39", "N 1.98 1.25 -0.09", "Si 2.25 -0.31 0.68", "Si 0.97 -1.32 -1.73", "O -0.63 -1.08 -2.11"]}, "Bader_charges_and_volumes_in_r²SCAN": "Fe +0.31 e and 15.9 Å³", "elastic_dipole_eV": {"r²SCAN": [0.4, 0.6, 2.2, -1.9, 0.4, 0.8], "HSE06": [2.8, -0.9, 2.3, -1.9, 2.2, 1.0], "PBEsol": [-0.4, -0.5, 2.5, -1.7, -0.6, 0.6]}, "relaxation_volume_Å3": {"r²SCAN": 1.3, "HSE06": 1.2, "PBEsol": 0.6}}, "hop": {"largest_moves_between_its_ends": "Fe by (0.0, 1.2, -1.1) Å", "barrier_eV": {"r²SCAN": 0.48, "HSE06": 0.55, "PBEsol": 0.59}, "migration_dipole_eV": {"r²SCAN": [2.5, 5.6, 1.8, -1.9, 0.4, 0.8], "HSE06": [5.0, 4.3, 2.1, -1.9, 2.2, 1.0], "PBEsol": [3.1, 4.2, 3.5, -1.7, -0.6, 0.6]}, "migration_volume_Å3": {"r²SCAN": 4.3, "HSE06": 4.2, "PBEsol": 4.8}, "slopes_of_the_barrier": {"meV_per_%_of_biaxial_strain": {"(0 0 1)": {"r²SCAN": -76, "HSE06": -86, "PBEsol": -65}}, "meV_per_%_of_strain_under_uniaxial_stress": {"[1 0 0]": {"r²SCAN": -6, "HSE06": -33, "PBEsol": -14}}}, "classical_rates_with_an_assumed_prefactor_of_1e13_per_s": {"at_400_°C": {"log10_of_hops_per_s": {"r²SCAN": 9.4, "HSE06": 8.9, "PBEsol": 8.6}, "factor_at_1_GPa_of_pressure": {"r²SCAN": 0.63, "HSE06": 0.64, "PBEsol": 0.6}, "range_of_the_methods_in_decades": 0.8}}}, "agreement_of_the_methods": "Each of the defect's volumes and slopes has 3 methods. Of the 5 that aren't close to zero, they agree on every sign, and their range is a median 30% of the largest size.", "series_in_r²SCAN": {"hydrostatic_pressure": {"volume_change_%": [-1.5, 0.0, 1.5], "pressure_GPa": [1.95, 0.0, -2.08], "lowest_form": {"change_in_formation_energy_meV": [-36, 0, 37], "mean_distance_from_Fe_to_its_2_nearest_N_Å": [2.097, 2.112, 2.127]}, "saddle": {"change_in_formation_energy_meV": [18, 0, -16], "mean_distance_from_Fe_to_its_2_nearest_N_Å": [2.258, 2.239, 2.228]}, "barrier_eV": [0.535, 0.482, 0.429]}, "biaxial_strain_on_(0 0 1)": {"strain_%": [-2.0, -1.0, 0.0, 1.0, 2.0], "stress_GPa": [-6.44, -3.37, 0.0, 3.68, 7.53], "volume_change_per_unit_strain": 1.76, "lowest_form": {"change_in_formation_energy_meV": [-147, -74, 0, 66, 116], "mean_distance_from_Fe_to_its_2_nearest_N_Å": [2.091, 2.097, 2.112, 2.129, 2.183]}, "saddle": {"change_in_formation_energy_meV": [null, -23, 0, -11, -37], "mean_distance_from_Fe_to_its_2_nearest_N_Å": [null, 2.348, 2.239, 2.228, 2.226]}, "barrier_eV": [null, 0.532, 0.482, 0.404, 0.328]}, "uniaxial_stress_along_[1 0 0]": {"strain_%": [-1.0, 0.0, 1.0], "stress_GPa": [-2.91, 0.0, 2.94], "volume_change_per_unit_strain": 0.57, "lowest_form": {"change_in_formation_energy_meV": [-5, 0, 7], "mean_distance_from_Fe_to_its_2_nearest_N_Å": [2.105, 2.112, 2.121]}, "saddle": {"change_in_formation_energy_meV": [-18, 0, -12], "mean_distance_from_Fe_to_its_2_nearest_N_Å": [2.302, 2.239, 2.234]}, "barrier_eV": [0.469, 0.482, 0.462]}}, "run_times": ["r²SCAN relaxation and search for lower states of the perfect supercell, in the DFT code (160 atoms): 101 s on 8 vCPUs (AMD EPYC).", "r²SCAN relaxation and search for lower states, in the DFT code (161 atoms): 315 s on 8 vCPUs (AMD EPYC 9755).", "r²SCAN relaxations and searches for lower states under strain of the perfect supercell, in the DFT code, 3 runs (160 atoms): 156 to 574 s each on 8 vCPUs (AMD EPYC).", "r²SCAN relaxations and searches for lower states under strain, in the DFT code (161 atoms): 2,146 s on 8 vCPUs (AMD EPYC 9755).", "r²SCAN saddle search and search for lower states, in the DFT code (161 atoms): 7,587 s on 8 vCPUs (AMD EPYC 9755).", "r²SCAN saddle searches and searches for lower states under strain, in the DFT code (161 atoms): 24,445 s on 8 vCPUs (AMD EPYC 9755).", "HSE06 relaxation and search for lower states of the perfect supercell, in the DFT code (160 atoms): 24 s on one H200.", "HSE06 relaxation and search for lower states, in the DFT code (161 atoms): 37 s on one H100.", "HSE06 saddle search and search for lower states, in the DFT code (161 atoms): 306 s on one H100.", "PBEsol relaxation and search for lower states of the perfect supercell, in the DFT code (160 atoms): 53 s on 8 vCPUs (AMD EPYC).", "PBEsol relaxation and search for lower states, in the DFT code (161 atoms): 197 s on 8 vCPUs (AMD EPYC 9755).", "PBEsol saddle search and search for lower states, in the DFT code (161 atoms): 2,336 s on 8 vCPUs (AMD EPYC 9755)."]}